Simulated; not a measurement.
{"formula": "Li2In2SiSe6", "space_group": "Cc", "property": "an insulator's band gap by Slater's half-occupation idea, a semilocal stand-in for GW", "method": {"name": "the DFT-1/2 method, starting from the crystal as relaxed in r²SCAN+rVV10", "program": "VASP 6.6.1; Quantum ESPRESSO 7.5 for the free atoms' tabulated potentials", "run_in": "PBEsol-1/2", "in_general": "Ferreira, Marques and Teles's method (2008) adds to PBEsol the change in an atom's potential on losing half an electron, cut off to give the widest gap. It is self-consistent, without spin–orbit coupling. Against Tran and Blaha's measured gaps (2017), ours average 0.3 eV too wide for 32 semiconductors (at worst 1.0), and too narrow for five wide-gap oxides (0.5), seven wide-gap halides (1.0), and copper(I) oxide and halides (0.9). Quantum ESPRESSO's atomic code gives that change in the potential, and VASP the levels. Our own scripts trim the change, add it to the PAW data, choose the shells and radii, and find the band edges.", "caveats": ["Its base functional and its rule for d shells were kept here partly because the alternatives overshot measured gaps further, and this crystal may have been among those compared."]}, "values": {"band_gap_in_PBEsol-1/2_in_eV": 2.67, "excess_of_the_least_direct_gap_over_the_band_gap_in_PBEsol-1/2_in_eV": 0}, "structure": {"cell": {"a": 12.67, "b": 7.368, "c": 12.614, "beta": 109.92}, "sites": [["Li", "4a", 0, 0.1016, 0], ["Li", "4a", 0.2102, 0.3007, 0.6654], ["In", "4a", 0.0222, 0.4035, 0.3127], ["In", "4a", 0.3441, 0.0674, 0.0095], ["Si", "4a", 0.2749, 0.2328, 0.2516], ["Se", "4a", 0.0178, 0.2544, 0.4978], ["Se", "4a", 0.1979, 0.2638, 0.0627], ["Se", "4a", 0.2044, 0.0191, 0.8029], ["Se", "4a", 0.2305, 0.4795, 0.335], ["Se", "4a", 0.3959, 0.2364, 0.6222], ["Se", "4a", 0.4635, 0.2485, 0.3021]], "relaxed_in": "r²SCAN+rVV10", "starting_structure": "a measured one from the Crystallography Open Database"}, "notes_on_the_results": {"notes": ["Band gap in PBEsol-1/2, by VASP, on the structure that r²SCAN+rVV10 gave: 2.67 eV, direct, at Γ.", "In plain PBEsol, the valence top's projection on the atoms' orbitals is 96% Se p. Half an electron was taken from Se 4p.", "The radius was scanned on a coarser k-mesh, where plain PBEsol gives a gap of 1.45 eV. With Se 4p's potential cut off at 1.66, 1.94 and 2.27 Å, the gap is 2.41, 2.65 and 2.55 eV, so 2.01 Å was taken, at the peak of a curve through those.", "With the correction, the projection is 97% Se p at the valence top, and 43% In s, 35% Se p and 12% Se s at the conduction bottom. Only 58% of the bottom projects on the atoms' orbitals, so much of it lies outside their spheres, which those shares don't show.", "Band gap in r²SCAN+rVV10 itself, by our DFT code in the ground state: 1.95 eV, direct, at Γ."]}, "run_times": {"this_calculation": ["VASP, PBEsol-1/2 ground state and band-edge search, with the coarser runs that choose the correction (22 atoms, 24 k-points): 8.3 min on 16 vCPUs (AMD EPYC)."]}}